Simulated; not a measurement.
{"formula": "BeGeN2", "space_group": "I-42d", "property": "point defect", "of": {"defect": "Ge on N's site"}, "method": {"name": "DD-RSH-CAM supercell at one k-point, with the atoms held where r²SCAN left them after a search in PBEsol, and corrected for its size", "program": "VASP 6.6.1, with our DFT code for the band gap and the permittivities, and pydefect 0.10.1 for the correction"}, "notes": ["Charges from +3 to −1 were calculated, in a supercell of 96 atoms whose images lie 9.8 Å apart. There, at one mean-value k-point, away from Γ, VASP relaxed 14 defect structures with PBEsol, and then, with r²SCAN, the best at each charge that the defect held. A relaxation stops, often at its first step in the second functional, once it is predicted to gain under 4 meV more in the first or 8 meV in the second, and that gain is counted. One that runs out of steps may have up to 50 meV left. The size correction (after Kumagai and Oba) uses a static permittivity of 8.9 to 9.5 by axis.", "The remaining notes are on the crystal's structure and ground state.", "The gap in r²SCAN is typically 20 to 30% too narrow, by our tests."], "caution": "Some of these results are doubtful; see the notes after them.", "values": {"host_band_gap_eV": 5.13, "stable_charges": [3, 2, 1, 0, -1], "further_charges_may_be_stable": true, "transition_levels": [{"charges": "+3/+2", "above_valence_band_eV": 1.45, "below_conduction_band_eV": 3.68}, {"charges": "+2/+1", "above_valence_band_eV": 1.47, "below_conduction_band_eV": 3.67}, {"charges": "+1/0", "above_valence_band_eV": 2.25, "below_conduction_band_eV": 2.88}, {"charges": "0/-1", "above_valence_band_eV": 3.34, "below_conduction_band_eV": 1.79}]}, "structure": {"cell": {"a": 4.177, "c": 8.429}, "sites": [["Be", "4a", 0, 0, 0], ["Ge", "4b", 0, 0, 0.5], ["N", "8d", 0.2321, 0.25, 0.125]], "relaxed_in": "r²SCAN", "starting_structure": "a calculated one from the Alexandria database"}, "ground_state": {"method": "r²SCAN", "program": "our DFT code", "energy_above_hull_meV_per_atom": 0, "magnetic_order": "none"}, "notes_on_the_results": {"notes": ["VASP then ran DD-RSH-CAM on five of the defect's structures and on the perfect cell, with the atoms held. Those are the states that were stable in r²SCAN or might become so, and the hybrid hasn't tested any other charge. The valence-band top is the perfect cell's highest level, moved by r²SCAN's step from its k-point to the true top, and the gap of 5.1 eV is DD-RSH-CAM's by our DFT code. DD-RSH-CAM's share of exact exchange falls from 100% at short range to 20% at long range, which is the inverse of the crystal's electronic permittivity, and is half way between at 0.3 Å.", "As the Fermi level rises through the gap, the defect's charge goes from +3 to +2, then +1, then 0, then −1. (+3/+2) lies 1.45 eV above the valence-band top and 3.68 eV below the conduction-band bottom. (+2/+1) lies 1.47 eV above the valence-band top and 3.67 eV below the conduction-band bottom. (+1/0) lies 2.25 eV above the valence-band top and 2.88 eV below the conduction-band bottom. (0/−1) lies 3.34 eV above the valence-band top and 1.79 eV below the conduction-band bottom.", "Counting from the valence-band top, the study from r²SCAN's energies, in HSE06's gap of 4.5 eV, has (+3/+2) at 0.88 eV; (+2/+1) at 1.18 eV; (+1/0) at 1.95 eV; (0/−1) at 2.99 eV. That puts (+3/+2) 3.58 eV, (+2/+1) 3.28 eV, (+1/0) 2.51 eV and (0/−1) 1.47 eV below HSE06's conduction-band bottom.", "At a charge of −1, it has 2 Be at 2.00 Å and 2 Ge at 2.16 Å, where N had 2 Be at 1.77 Å and 2 Ge at 1.86 Å. At a charge of 0, with one unpaired electron and 47% of the atoms' spin on one Ge, it has 2 Be at 2.08 Å and 2 Ge at 2.19 Å, where N had 2 Be at 1.77 Å and 2 Ge at 1.86 Å. At a charge of +1, it has 2 Be at 2.15 to 2.19 Å and 2 Ge at 2.21 Å, where N had 2 Be at 1.77 Å and 2 Ge at 1.86 Å. At a charge of +2, with one unpaired electron and 40% of the atoms' spin on one Ge, it has 2 Be at 2.23 Å and 2 Ge at 2.25 Å, where N had 2 Be at 1.77 Å and 2 Ge at 1.86 Å. At a charge of +3, it has 2 N at 2.05 to 2.25 Å, 2 Be at 2.24 Å and 1 Ge at 2.24 Å, where N had 2 Be at 1.77 Å and 2 Ge at 1.86 Å (of which 1 Ge is now 2.52 Å away), and lies 0.6 Å off the site.", "No charge more positive than +3 was calculated, though it may reach one, so a level may be missing. Only the nearest neighbours are listed, so longer bonds may be left out.", "The charge +2 is stable by only 0.01 eV, which is within this method's error, so it may not be stable at all.", "Another form of this crystal is 3 meV per atom lower, so this one may be unstable to a distortion that this supercell can't hold."], "on_the_method": {"known_error": "This sort of defect wasn't checked systematically, but donors' levels deeper than 0.1 eV were 0.4 eV from measured ones on average, and anion vacancies' 0.2 eV."}}, "run_times": {"this_property": ["Our DFT code, r²SCAN DFPT permittivity and Born charges with their ground state (8 atoms, 128 k-points, further k-points of its own for the field's response): 12 s on 4 vCPUs (AMD EPYC).", "Our DFT code, RPA@r²SCAN dielectric matrix at one q-point with its ground state (8 atoms, 9 k-points, 660 empty bands, 150 eV screening cutoff): 9 s on 4 vCPUs (AMD EPYC).", "Our DFT code, DD-RSH-CAM single point (8 atoms, 75 k-points): 11 s on 16 vCPUs (AMD EPYC).", "Our DFT code, DD-RSH-CAM's screened stand-in single point with band energies (8 atoms, 75 k-points, bands at 1 k-point): 17 s on 16 vCPUs (AMD EPYC).", "Our DFT code, r²SCAN single point (8 atoms, 128 k-points): 6 s on 4 vCPUs (AMD EPYC).", "Our DFT code, HSE06 single point with band energies (8 atoms, 75 k-points, bands at 1 k-point): 10 s on 16 vCPUs (AMD EPYC).", "Our DFT code, r²SCAN single point with band energies (8 atoms, 245 k-points, bands at 4 k-points): 4 s on 4 vCPUs (AMD EPYC).", "Our DFT code, r²SCAN DFPT Γ-point phonons, permittivity and Born charges with their ground state (8 atoms, 128 k-points, further k-points of its own for the field's response): 21 s on 4 vCPUs (AMD EPYC).", "pydefect, finite-size charge corrections, 20 runs: 2 to 3 s each on 4 vCPUs (AMD EPYC), summing to 42 s.", "Its runs, timed or not, include those on the perfect crystal, and the semilocal search for the defect's structures."]}}